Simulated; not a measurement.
{"formula": "ZrIr4Zn2Ga", "space_group": "P4/mmm", "property": "Bader charges", "method": {"name": "r²SCAN, with Bader's analysis of the density", "program": "our DFT code", "known_error": "In our tests on over 100 crystals, our DFT code's and VASP's mean charges of an element differed by 0.01 e in the median, and by about 0.3 e at most, in perchlorates, where our DFT code's match a calculation with all the electrons."}, "notes": ["Sites are numbered by element in the order of the structure's list, and are given only where an element's atoms differ by 0.05 e or more.", "A Bader charge is not an oxidation state: in a salt it's usually smaller, and in an alloy it also counts how the atoms share the space.", "Our own script averages the atoms' charges, and gives any maximum of the density on a bond between two like atoms of a non-metal or metalloid to those atoms.", "Electrons between the atoms, as in an electride, count as an atom's unless the density has a maximum there.", "The values leave out spin–orbit coupling."], "values": {"mean_charges_e": {"Zr": 1.82, "Ir": -0.93, "Zn": 0.55, "Ga": 0.83}, "charges_of_unlike_sites_e": {"Zn1": 0.6, "Zn2": 0.5}, "mean_basin_volumes_Å3": {"Zr": 11.2, "Ir": 18.8, "Zn": 10.2, "Ga": 10.0}}, "structure": {"cell": {"a": 4.315, "c": 6.273}, "sites": [["Zr", "1a", 0, 0, 0], ["Ir", "4i", 0, 0.5, 0.2655], ["Zn", "1b", 0, 0, 0.5], ["Zn", "1c", 0.5, 0.5, 0], ["Ga", "1d", 0.5, 0.5, 0.5]], "relaxed_in": "r²SCAN", "starting_structure": "a calculated one from the Open Quantum Materials Database"}, "ground_state": {"method": "r²SCAN", "program": "our DFT code", "energy_above_hull_meV_per_atom": 10, "magnetic_order": "none"}, "run_times": {"this_property": ["Our DFT code, r²SCAN single point with Bader charges (8 atoms, 720 k-points): 26 s on 4 vCPUs (AMD EPYC)."]}}